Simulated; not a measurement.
{"formula": "Sr2Pb2EuCu3O8", "space_group": "P4/mmm", "property": "dielectric response", "method": {"name": "PBEsol+U (U = 7 eV on Cu and 8.8 eV on Eu) perturbation theory, at 0 K, in its magnetic order and averaged over that order's domains", "program": "dft", "known_error": "In our tests of PBEsol on magnetic insulators, nearly all with a U, the electronic permittivity was typically 17% above the measured one (17 crystals, whose mean errors ran from 5 to 40%), and the static one typically 15% off, mostly too high, and at worst by about 43% (19, many measured at room temperature)."}, "notes": ["The indices and the reflectance, at normal incidence, hold well below the gap and above the vibrations, and the polarisability is by Clausius and Mossotti's relation. A single permittivity is a mean over directions, and the single index and the reflectance follow from the mean electronic permittivity. The principal indices are listed lowest first, and the birefringence is their spread.", "Tensors have x along a and y in the plane of a and b, and a Born tensor is that of the atom at its site's listed position, with a row for each direction of the field. An element's sites are numbered in the structure's order.", "The listed frequencies are harmonic, at Γ and transverse, with each degenerate set given once, and a negative one is imaginary. Stability away from Γ wasn't calculated.", "The remaining notes are on the crystal's structure and ground state.", "r²SCAN puts Eu's filled 4f levels too high, which narrows the gap of a compound of divalent Eu or closes it, and its volume can be 5% too small. It also binds trivalent Eu too weakly, by about 0.6 eV for each Eu atom beyond its usual error, in our test against measurement. r²SCAN binds monovalent Cu in oxides too weakly against divalent Cu and the metal, by about 0.1 eV for each Cu atom in our test against measurement. So it makes Cu₂O unstable against CuO and Cu, though the real one is stable.", "Beside the open 4f shell of trivalent Ce, Eu or Yb, the gap in r²SCAN usually opens at the 4f levels, and was 4 to 8 times too narrow in our tests on five oxides.", "r²SCAN can choose the wrong magnetic order, or give one to a crystal that really has none."], "caution": "The crystal's structure or ground state is in some doubt; see the notes after the results.", "values": {"static_permittivity": null, "electronic_permittivity": 7.18, "ionic_permittivity": null, "refractive_index": 2.68, "principal_refractive_indices": [2.492, 2.768, 2.768], "birefringence": 0.277, "reflectance_below_the_gap": 0.208, "electronic_polarisability_Å3_per_formula_unit": 36.8, "static_permittivity_tensor": null, "electronic_permittivity_tensor": [[7.66, 0, 0], [0, 7.66, 0], [0, 0, 6.21]], "born_charges_e": [{"site": "Sr", "mean": 2.62, "tensor": [[2.4, 0, 0], [0, 2.4, 0], [0, 0, 3.05]]}, {"site": "Pb", "mean": 2.95, "tensor": [[3.3, 0, 0], [0, 3.3, 0], [0, 0, 2.25]]}, {"site": "Eu", "mean": 4.23, "tensor": [[3.77, 0, 0], [0, 3.77, 0], [0, 0, 5.15]]}, {"site": "Cu1", "mean": 0.35, "tensor": [[0.08, 0, 0], [0, 0.08, 0], [0, 0, 0.88]]}, {"site": "Cu2", "mean": 2.07, "tensor": [[2.38, 0, 0], [0, 2.38, 0], [0, 0, 1.45]]}, {"site": "O1", "mean": -2.64, "tensor": [[-3.26, 0, 0], [0, -3.26, 0], [0, 0, -1.4]]}, {"site": "O2", "mean": -2.43, "tensor": [[-1.77, 0, 0], [0, -1.77, 0], [0, 0, -3.75]]}, {"site": "O3", "mean": -2.43, "tensor": [[-2.93, 0, 0], [0, -2.06, 0], [0, 0, -2.31]]}], "infrared_active_frequencies_cm-1": [-77, 48, 90, 98, 136, 148, 153, 160, 174, 192, 311, 329, 513, 562, 630], "permittivity_that_each_adds": null, "other_optical_frequencies_cm-1": [-124, 33, 79, 89, 139, 145, 158, 169, 172, 289, 357, 420, 485, 568, 626], "highest_polar_longitudinal_frequency_cm-1": 657}, "structure": {"cell": {"a": 3.817, "c": 15.843}, "sites": [["Sr", "2g", 0, 0, 0.2215], ["Pb", "2h", 0.5, 0.5, 0.3875], ["Eu", "1a", 0, 0, 0], ["Cu", "1b", 0, 0, 0.5], ["Cu", "2h", 0.5, 0.5, 0.1065], ["O", "2g", 0, 0, 0.3838], ["O", "2h", 0.5, 0.5, 0.2516], ["O", "4i", 0, 0.5, 0.0957]], "relaxed_in": "r²SCAN", "starting_structure": "a calculated one from the Materials Project"}, "ground_state": {"method": "r²SCAN", "program": "dft", "energy_above_hull_meV_per_atom": 7, "magnetic_order": "antiferromagnetic"}, "notes_on_the_results": {"notes": ["In r²SCAN the gap is under 0.3 eV, so the crystal was relaxed again in PBEsol+U, with a U of 7 eV on Cu and 8.8 eV on Eu. These results are for that crystal, and the structure that is given is the one from which it began. The new cell is 0.7% smaller, and its gap on the k-mesh is 0.56 eV.", "The least direct gap is only 0.55 eV in PBEsol+U, whose gaps are usually too narrow, and spin–orbit coupling is left out, so the electronic permittivity and the figures that follow from it may be far off.", "The static permittivity is too unsure to count as a result. A vibration at Γ is imaginary, at 124i cm⁻¹, so in PBEsol+U the crystal would distort, unless zero-point motion or heat holds it. The ions' response holds only at a minimum. Moving the atoms along the vibration at 124i cm⁻¹ would lower the space group to C2/m or P2/m, or further, depending on how its components are combined. From the electrons and the real vibrations alone, the static permittivity would be 24.2 in the plane of a and b and 15.7 along c, with a mean of 21.3. That leaves out a polar vibration that came out imaginary or at zero, so a real crystal's value may be far higher for a field along that vibration's dipole.", "The lowest optical vibration's kinetic energy is 89% O and 10% Pb, and the highest one's 86% O and 14% Cu.", "By site, the lowest vibration's kinetic energy is 87% O1 and 10% Pb.", "The structure's symmetry forbids piezoelectricity.", "The remaining notes are on the crystal's structure and ground state.", "Its Eu has a moment of about 6 μB, which marks it as trivalent, or nearly so. The real trivalent ion has no moment in its ground state, since its orbital moment, which is left out here, cancels its spin. r²SCAN also puts its one empty majority-spin 4f level at or just above the Fermi level, which closes any real gap or makes it far too narrow.", "The ground state's band edges weren't searched for again with spin–orbit coupling, so its gap with that may be too wide."]}, "run_times": {"this_property": ["PBEsol+U single point, 2 runs (32 atoms, 18 k-points, spin-polarised): 44 to 95 s each on 4 vCPUs (AMD EPYC).", "PBEsol+U single point, 2 runs (32 atoms, spin-polarised): 41 s (100 k-points) and 43 s (128 k-points) on 16 vCPUs (AMD EPYC).", "PBEsol+U search for the lowest filling of the orbitals (32 atoms, 9 k-points, spin-polarised, light settings): 3.0 min on 4 vCPUs (AMD EPYC).", "PBEsol+U relaxation (32 atoms, 50 k-points, spin-polarised, 6 steps): 58 s on 16 vCPUs (AMD EPYC).", "PBEsol+U single point with band energies, 2 runs (32 atoms, 100 k-points, spin-polarised): 39 s (bands at 6 k-points) and 68 s (bands at 41 k-points) on 16 vCPUs (AMD EPYC).", "PBEsol+U DFPT Γ-point phonons, permittivity and Born charges with their ground state (32 atoms, 100 k-points, 576-point k-mesh for the field's response in a reduced basis, spin-polarised): 99 min on 32 vCPUs (Intel Xeon).", "Together these used 54 vCPU-hours."]}}